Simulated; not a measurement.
{"formula": "TlCl", "space_group": "Pm-3m", "property": "relaxed structure and ground state", "method": {"name": "MS2", "program": "VASP 6.6.1", "in_general": "The crystal is relaxed with density functional theory in VASP, a plane-wave PAW code, using MS2, a meta-GGA functional, with spin. DFT starts from a learned potential's guess (PET-MAD or PET-OMat) where that lies near the starting structure, and from the starting structure too where the guess goes far. A few collinear magnetic orders are tried wherever a moment survives, and the relaxation keeps the starting symmetry unless such an order lowers it. All this is at 0 K, for perfectly ordered crystals, without zero-point energy, spin–orbit coupling, a Hubbard U or long-range dispersion forces. VASP gives the energies, forces and stresses, and our own optimiser moves the atoms and the cell, with the stress corrected for the finite cutoff. In our tests, runs on one structure settled in states up to 0.17 eV per atom apart, and volumes were up to 8% too small.", "caveats": ["Spin–orbit coupling, which is left out, may narrow this gap. In our tests on 202 insulators with thallium, pooled over methods from PBE and r²SCAN to hybrids and G₀W₀, it took 0.15 eV off the gap in the median, and up to 1.0."]}, "structure": {"cell": {"a": 3.812}, "sites": [["Tl", "1a", 0, 0, 0], ["Cl", "1b", 0.5, 0.5, 0.5]], "relaxed_in": "MS2", "starting_structure": "a measured one from the Crystallography Open Database", "before_relaxation": {"space_group": "Pm-3m", "cell": {"a": 3.834}, "sites": [["Tl", "1a", 0, 0, 0], ["Cl", "1b", 0.5, 0.5, 0.5]]}}, "values": {"volume_Å3_per_atom": 27.69, "density_g_per_cm3": 7.19, "formation_energy_eV_per_atom": -0.975, "band_gap_eV": 2.22, "least_direct_gap_eV": 2.22, "magnetic_order": "none"}, "measured": ["Measured at an unlisted temperature: a = 3.834 Å (Wyckoff, Crystal Structures, volume 1, 1963; COD 9008794). That cell is probably in the old kX units, and so may be 0.2% too short. The relaxed volume is 1.7% smaller."], "notes_on_the_results": {"notes": ["Relaxed TlCl: space group Pm-3m, 2 atoms in the primitive cell, 27.69 Å³ per atom, 7.19 g/cm³", "Neighbours: Tl has 8 Cl at 3.30 Å [TlCl₈ cube]. Cl has 8 Tl at 3.30 Å. The shortest Tl–Tl distance is 3.81 Å.", "Formation energy: −0.975 eV per atom, from hcp Tl (space group P6_3/mmc) and Cl₂ molecules.", "Magnetism: no moments survive from a start with parallel spins.", "Band gap (MS2): 2.22 eV, direct, at X. Spin–orbit coupling, which is left out, may narrow this gap. In our tests on 202 insulators with thallium, pooled over methods from PBE and r²SCAN to hybrids and G₀W₀, it took 0.15 eV off the gap in the median, and up to 1.0."]}, "run_times": {"this_calculation": ["The learned potential PET-MAD, first guess at the structure, which DFT may not use (2 atoms): 14 s on 4 vCPUs (AMD EPYC).", "VASP, MS2 single point (2 atoms, 5×5×5 k-mesh, spin-polarised, light settings): 34 s on 4 vCPUs (Intel Xeon).", "The learned potential PET-OMat, finite-difference Hessian to precondition DFT's relaxation, 2 runs (2 atoms): 11 to 14 s each on 4 vCPUs (AMD EPYC).", "VASP, MS2 relaxation, 2 runs (2 atoms): 38 s (5×5×5 k-mesh, 2 steps) and 84 s (500 k-points, 3 steps) on 4 vCPUs (Intel Xeon).", "VASP, MS2 single point with band energies (2 atoms, 256 k-points, bands at 89 k-points): 81 s on 4 vCPUs (Intel Xeon).", "Together these used 18 vCPU-minutes."]}}